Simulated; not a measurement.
{"formula": "CeO2", "space_group": "Fm-3m", "property": "a dopant's or impurity's charge states, levels and formation energy", "of": {"defect": "Cr on Ce's site"}, "series": ["Guests on Ce's site in CeO2 (Fm-3m)", "Cr on Ce's site in different crystals"], "results": {"r²SCAN": {"method": {"name": "r²SCAN supercell at one k-point, searched from several starting structures in PBEsol, corrected for its size, and set against HSE06's band edges, with the energies of the states that are stable or nearly so from a larger supercell of 117 atoms", "program": "VASP 6.6.1 for the supercells and the alignment of the band edges, and our DFT code for the host's permittivities, gap in HSE06 and competing phases, with our own scripts for the search, the relaxations and the size correction", "known_error": "As it's run here, against 45 measured levels of 3d metals on a site (19 in Si or Ge), this method was 0.21 eV off on average, or 17% of the gap (101% at worst), and mostly too high, where guessing mid-gap is 24% off. Any that it didn't find in the gap (8) count as at its edge. That missed our pass mark, since it often mistook the change from one guest to another. As it's run here, 30 levels of 3d metals were 0.19 eV from measured ones on average, or 22% of their mean depth, and mostly too high. Any that it didn't find in the gap (1) count as at its edge. The tests of the method as it's run here weren't blind: the calculation, and our rules for which values count, were refined after results on those cases had been seen, though nothing was fitted to them. With earlier builds and no larger supercell, a blind test passed our mark on 28 levels of Ti to Cu, nearly all in tetrahedral semiconductors, whose depths were 0.18 eV from measured ones on average (21% of the mean depth), though both in gaps of over 3.5 eV were 0.8 eV too high. Formation energies were checked only for 8 interstitial 3d metals in Si, and were 0.43 eV (16%) from measured ones on average, and mostly too low.", "formation_energies": "They are VASP's, all lowered by 0.10 eV, which is our DFT code's difference from it on single points at a charge of +2, each with its own elements. That is because VASP's PAW files here are lighter."}, "values": {"host_band_gap_in_HSE06_eV": 3.63, "stable_charges": [2, 0, -2], "further_charges_may_be_stable": true, "transition_levels": [{"charges": "+2/0", "above_valence_band_eV": 1.97, "below_conduction_band_eV": 1.66}, {"charges": "0/-2", "above_valence_band_eV": 3.42, "below_conduction_band_eV": 0.21}], "formation_energy_with_fermi_level_at_valence_band_top_eV": {"+2": -1.49, "+1": 0.56, "0": 2.44, "-2": 9.29}, "formation_energy_with_fermi_level_in_mid_gap_eV": 2.14, "growth_for_these_energies": {"favours_the_defect": "most", "chemical_potentials_from_elements_at_0_K_eV": {"Cr": -4.49, "Ce": -8.97}, "in_equilibrium_with": ["O₂ gas at 1000 K and 1 bar", "solid Cr₂O₃ from the Materials Project"]}, "unpaired_electrons": {"+2": 0, "0": 2, "-2": null}, "capture_of_a_carrier": {"charge_before": 0, "captures": "hole", "zero_phonon_line_eV": 1.88, "relaxation_energy_eV": 1.02, "mean_phonon_energy_meV": null, "huang_rhys_factor": null, "classical_barrier_to_nonradiative_capture_eV": null, "emission_peak_if_radiative_eV": 0.87, "emission_width_at_300_K_eV": null}}, "bader_charges": {"method": "Bader's partition of r²SCAN's density in our DFT code, on VASP's structures and spins, in units of e. They are usually much smaller than formal charges.", "by_the_cell's_charge": {"+2": {"guest": 2.26, "atom_that_it_replaces": 2.41, "nearest_neighbours": [{"element": "O", "count": 4, "mean_charge": -0.95, "in_the_perfect_crystal": -1.2}]}, "0": {"guest": 2.01, "atom_that_it_replaces": 2.41, "nearest_neighbours": [{"element": "O", "count": 4, "mean_charge": -1.14, "in_the_perfect_crystal": -1.2}]}, "−2": {"guest": 1.91, "atom_that_it_replaces": 2.41, "nearest_neighbours": [{"element": "O", "count": 4, "mean_charge": -1.16, "in_the_perfect_crystal": -1.2}]}}}, "second_code": {"method": "Our DFT code repeated the stable states in r²SCAN as single points on VASP's structures and spins, with its own PAW files and its own energies of the elements. It then searched each for a lower electronic state, with the spin free and the atoms held. The structures, the band edges, any change in a larger supercell and any hydrogen-like estimate are taken from the first calculation, so those aren't checked.", "levels_above_valence_band": {"(+2/0)": {"VASP_eV": 1.97, "dft_eV": 1.99, "difference_as_percent_of_the_gap": 0.7}}, "formation_energy_from_the_elements_in_mid_gap": {"VASP_eV": 6.73, "dft_eV": 6.62, "difference_as_percent": -1.6}, "search_by_charge": {"+2": "It found no state more than 0.05 eV lower.", "0": "It found no state more than 0.05 eV lower.", "−2": "It found a state 1.26 eV below its first run, with opposed moments and no net spin."}}}, "HSE06": {"method": {"name": "HSE06 supercell at one k-point, with the atoms relaxed from where r²SCAN left them after a search in PBEsol, and also from where the other hybrid did, and corrected for its size, with r²SCAN's changes of energy in a larger supercell of 117 atoms", "program": "Our DFT code, after the semilocal runs in VASP 6.6.1, with our own scripts for the search, the relaxations and the size correction", "known_error": "As it's run here, against 45 measured levels of 3d metals on a site (19 in Si or Ge), this method was 0.18 eV off on average, or 16% of the gap (101% at worst), where guessing mid-gap is 24% off. Any that it didn't find in the gap (7) count as at its edge. That missed our pass mark, since it often mistook the change from one guest to another. As it's run here, 30 levels of 3d metals were 0.18 eV from measured ones on average, or 21% of their mean depth. Any that it didn't find in the gap (5) count as at its edge. The tests of the method as it's run here weren't blind: the calculation, and our rules for which values count, were refined after results on those cases had been seen, though nothing was fitted to them."}, "values": {"host_band_gap_eV": 3.63, "stable_charges": null, "transition_levels": [{"charges": "+2/0", "above_valence_band_eV": 1.79, "below_conduction_band_eV": 1.84}, {"charges": "0/-2", "above_valence_band_eV": null, "below_conduction_band_eV": null}]}}, "DD-RSH-CAM": {"method": {"name": "DD-RSH-CAM supercell at one k-point, with the atoms relaxed from where r²SCAN left them after a search in PBEsol, and also from where the other hybrid did, and corrected for its size, with r²SCAN's changes of energy in a larger supercell of 117 atoms", "program": "Our DFT code, after the semilocal runs in VASP 6.6.1, with our own scripts for the search, the relaxations and the size correction", "known_error": "As it's run here, against 42 measured levels of 3d metals on a site (19 in Si or Ge), this method was 0.23 eV off on average, or 19% of the gap (89% at worst), where guessing mid-gap is 24% off. Any that it didn't find in the gap (7) count as at its edge. That missed our pass mark, since it often mistook the change from one guest to another. It gave no value for 3 more. As it's run here, 27 levels of 3d metals were 0.44 eV from measured ones on average, or 51% of their mean depth. We count that as a miss. Any that it didn't find in the gap (7) count as at its edge. It gave no value for 3 more, which may be the harder ones. The tests of the method as it's run here weren't blind: the calculation, and our rules for which values count, were refined after results on those cases had been seen, though nothing was fitted to them."}, "values": {"host_band_gap_eV": 5.13, "stable_charges": null, "transition_levels": [{"charges": "+2/0", "above_valence_band_eV": 1.55, "below_conduction_band_eV": 3.58}, {"charges": "0/-2", "above_valence_band_eV": null, "below_conduction_band_eV": null}]}}}, "formation_energy_from_the_elements_in_mid_gap": {"about": "The guest comes from its element at 0 K, and any atom that it replaces returns to its own, so no compound limits their chemical potentials. The Fermi level is in the middle of HSE06's gap, and each method has its own lowest charge there. The elements have r²SCAN's structures and magnetic orders in each method, but for weak moments and moves worth under 0.05 eV, and any change that r²SCAN found in a larger supercell is added in each. Unless it's noted otherwise, the r²SCAN and rev-vdW-DF2 values are VASP's, shifted by our DFT code's difference from it on single points in r²SCAN. The HSE06 value comes from the same code and supercells as its levels, with no dispersion forces. The rev-vdW-DF2 value comes from single points in VASP on r²SCAN's structures and spins, at each charge within 0.5 eV of the lowest in r²SCAN. HSE06's and rev-vdW-DF2's formation energies haven't been checked against measurements.", "r²SCAN": {"program": "VASP, shifted towards our DFT code", "charge": 2, "energy_eV": 6.62}, "HSE06": {"no_value": "It isn't settled in this method."}, "rev-vdW-DF2": {"program": "VASP, shifted towards our DFT code", "charge": 2, "energy_eV": 6.31}, "agreement": {"on_the_sign": "they agree", "spread_eV": 0.31, "spread_as_percent_of_the_mean_size": 5}}, "explaining_quantities": {"about": "These are for the first supercell, and the charges that came out stable, except those whose energy is only an estimate. Each functional relaxes from the last one's structure, and stops once it's predicted to gain under 8 meV more (16 in r²SCAN, after its first step), so distances may be a few hundredths of an Å off its own minimum, or still the last one's. One k-point can split bonds that should be equal, by as much as 6% for a soft centre in a narrow gap, and so a splitting of that size doesn't show a real distortion. A guest's move off its site may be false too. Orbitals are Kohn–Sham ones at the supercell's one k-point, which misses the band edges, and count from that functional's own valence-band top with no correction for the cell's charge, so they aren't transition levels. The nearest atoms needn't all be bonded.", "host_band_edges_on_r²SCAN's_structure_with_the_mean_potentials_aligned": {"r²SCAN": {"valence_band_top_eV": 0.0, "conduction_band_bottom_eV": 2.16}, "HSE06": {"valence_band_top_eV": -0.56, "conduction_band_bottom_eV": 3.07}}, "host_static_permittivity_in_r²SCAN_principal_values": [28.2, 28.2, 28.2], "r²SCAN": {"moments_and_shares": "within VASP's atomic spheres", "nearest_atoms_of_the_replaced_atom_Å": {"O": [2.35, 2.35, 2.35, 2.35, 2.35, 2.35, 2.35, 2.35]}, "by_charge": {"+2": {"nearest_atoms_Å": {"O": [1.67, 1.67, 1.67, 1.67, 2.77, 2.78, 2.78, 2.78]}, "guest_off_its_site_Å": 0.0, "largest_move_of_a_host_atom_Å": 0.69, "the_cell's_moment_μB": 0, "highest_filled_orbital": {"eV": -0.06, "percent_on_the_guest": 0}, "lowest_empty_orbital": {"eV": 1.94, "percent_on_the_guest": 54}}, "0": {"nearest_atoms_Å": {"O": [1.78, 1.79, 1.79, 1.84, 2.92, 2.96, 2.96, 3.12]}, "guest_off_its_site_Å": 0.69, "largest_move_of_a_host_atom_Å": 0.44, "the_cell's_moment_μB": 2, "moment_on_the_guest_μB": 1.77, "highest_filled_orbital": {"eV": 0.98, "percent_on_the_guest": 62}, "lowest_empty_orbital": {"eV": 2.21, "percent_on_the_guest": 2}}, "-2": {"is_settled": false, "nearest_atoms_Å": {"O": [1.76, 1.76, 1.77, 1.82, 2.98, 3.01, 3.03, 3.24]}, "guest_off_its_site_Å": 0.78, "largest_move_of_a_host_atom_Å": 0.47, "the_cell's_moment_μB": 0, "highest_filled_orbital": {"eV": 2.25, "percent_on_the_guest": 40}, "lowest_empty_orbital": {"eV": 2.29, "percent_on_the_guest": 2}}}}, "HSE06": {"moments_and_shares": "Hirshfeld's and Voronoi's, in our DFT code", "nearest_atoms_of_the_replaced_atom_Å": {"O": [2.35, 2.35, 2.35, 2.35, 2.35, 2.35, 2.35, 2.35]}, "by_charge": {"+2": {"is_settled": false, "nearest_atoms_Å": {"O": [2.85, 2.85, 2.85, 2.85]}, "guest_off_its_site_Å": 0.0, "largest_move_of_a_host_atom_Å": 0.71, "the_cell's_moment_μB": 0, "highest_filled_orbital": {"eV": -0.08, "percent_on_the_guest": 0}, "lowest_empty_orbital": {"eV": 3.37, "percent_on_the_guest": 51}}, "0": {"is_settled": false, "nearest_atoms_Å": {"O": [1.77, 1.78, 1.78, 1.83, 3.0, 3.04, 3.04, 3.21]}, "guest_off_its_site_Å": 0.76, "largest_move_of_a_host_atom_Å": 0.46, "the_cell's_moment_μB": 2, "moment_on_the_guest_μB": 1.87, "highest_filled_orbital": {"eV": 0.48, "percent_on_the_guest": 44}, "lowest_empty_orbital": {"eV": 3.72, "percent_on_the_guest": 2}}, "-2": {"is_settled": false, "nearest_atoms_Å": {"O": [1.76, 1.76, 1.78, 1.83, 3.02, 3.02, 3.07, 3.2]}, "guest_off_its_site_Å": 0.75, "largest_move_of_a_host_atom_Å": 0.48, "the_cell's_moment_μB": 4, "moment_on_the_guest_μB": 1.87, "highest_filled_orbital": {"eV": 2.35, "percent_on_the_guest": 0}, "lowest_empty_orbital": {"eV": 3.34, "percent_on_the_guest": 2}}}}, "DD-RSH-CAM": {"moments_and_shares": "Hirshfeld's and Voronoi's, in our DFT code", "nearest_atoms_of_the_replaced_atom_Å": {"O": [2.35, 2.35, 2.35, 2.35, 2.35, 2.35, 2.35, 2.35]}, "by_charge": {"+2": {"is_settled": false, "nearest_atoms_Å": {"O": [2.87, 2.87, 2.87, 2.88]}, "guest_off_its_site_Å": 0.0, "largest_move_of_a_host_atom_Å": 0.73, "the_cell's_moment_μB": 0, "highest_filled_orbital": {"eV": -0.09, "percent_on_the_guest": 0}, "lowest_empty_orbital": {"eV": 4.08, "percent_on_the_guest": 58}}, "0": {"is_settled": false, "nearest_atoms_Å": {"O": [1.75, 1.77, 1.77, 1.83, 3.05, 3.11, 3.11, 3.22]}, "guest_off_its_site_Å": 0.78, "largest_move_of_a_host_atom_Å": 0.48, "the_cell's_moment_μB": 2, "moment_on_the_guest_μB": 1.95, "highest_filled_orbital": {"eV": -0.05}, "lowest_empty_orbital": {"eV": 4.94, "percent_on_the_guest": 39}}, "-2": {"is_settled": false, "nearest_atoms_Å": {"O": [2.01, 2.01, 2.03, 2.03, 3.09, 3.1, 3.24, 3.24]}, "guest_off_its_site_Å": 0.85, "largest_move_of_a_host_atom_Å": 0.31, "the_cell's_moment_μB": 4, "moment_on_the_guest_μB": 3.64, "highest_filled_orbital": {"eV": 1.25, "percent_on_the_guest": 76}, "lowest_empty_orbital": {"eV": 5.18, "percent_on_the_guest": 1}}}}}, "structure": {"host": {"relaxed_in": "r²SCAN", "relaxed_by": "our DFT code", "cell": {"a": 5.438}, "sites": [["Ce", "4a", 0, 0, 0], ["O", "8c", 0.25, 0.25, 0.25]], "starting_structure": "a measured one from the Crystallography Open Database"}, "defect_in_r²SCAN": {"supercell_vectors_Å": [[-2.719, 5.438, 8.156], [8.156, 5.438, 2.719], [-8.156, 5.438, -2.719]], "the_16_nearest_atoms_from_the_guest_by_charge_Å": {"+2": [["O", 0.98, 0.95, 0.96], ["O", -0.97, -0.95, 0.98], ["O", 0.97, -0.95, -0.98], ["O", -0.98, 0.96, -0.97], ["O", -1.61, -1.63, -1.57], ["O", -1.56, 1.63, 1.62], ["O", 1.61, -1.63, 1.57], ["O", 1.57, 1.64, -1.61], ["Ce", -0.09, -2.74, -2.7], ["Ce", -2.7, 2.75, 0.09], ["Ce", 0.09, -2.75, 2.71], ["Ce", 2.71, 2.75, -0.09], ["Ce", -2.73, -0.09, -2.75], ["Ce", -2.75, 0.09, 2.73], ["Ce", 2.76, 0.1, -2.73], ["Ce", 2.73, -0.09, 2.75]], "0": [["O", 0.77, -1.41, -0.77], ["O", 0.78, 0.74, 1.43], ["O", -1.43, 0.75, -0.77], ["O", 1.04, 1.08, -1.05], ["O", -1.91, 1.11, 1.91], ["O", -1.92, -1.95, -1.11], ["O", 1.13, -1.95, 1.91], ["O", -1.81, -1.8, 1.8], ["Ce", 2.36, -0.37, -2.38], ["Ce", 2.37, 2.37, 0.4], ["Ce", -0.39, 2.38, -2.38], ["Ce", -3.09, 2.31, 0.45], ["Ce", -3.09, -0.45, -2.31], ["Ce", 2.32, -0.46, 3.11], ["Ce", -0.46, -3.12, -2.31], ["Ce", -0.47, 2.31, 3.12]], "-2, not settled": [["O", 0.7, -1.45, 0.69], ["O", -1.47, 0.67, 0.7], ["O", 0.7, 0.67, -1.48], ["O", 1.04, 1.07, 1.03], ["O", -1.96, 1.05, -1.97], ["O", -1.97, -2.01, 1.07], ["O", 1.07, -2.02, -1.99], ["O", -1.86, -1.87, -1.88], ["Ce", 2.31, -0.43, 2.29], ["Ce", -0.45, 2.31, 2.31], ["Ce", 2.32, 2.32, -0.44], ["O", 0.92, 0.89, 3.67], ["Ce", -0.5, 2.24, -3.15], ["Ce", 2.26, -0.5, -3.14], ["O", 3.69, 0.91, 0.89], ["Ce", -3.15, -0.52, 2.26]]}}}, "notes": {"on all the methods": ["Charges from +2 to −2 were calculated, in a supercell of 60 atoms whose images lie 10.2 Å apart. There, at one mean-value k-point, away from Γ, VASP relaxed 74 defect structures with PBEsol, and then, with r²SCAN, the best at each charge that the defect held. A relaxation stops, often at its first step in the second functional, once it is predicted to gain under 4 meV more in the first or 8 meV in the second (16 after its first step), and that gain is counted. One that runs out of steps may have up to 50 meV left. The size correction (after Kumagai and Oba) uses a static permittivity of 28. Of the structures in PBEsol, 40 began from random distortions, at charges of +2, +1, 0 and −2. Where PBEsol left other forms near the best there, the lowest few were relaxed in r²SCAN too. Last, one in PBEsol began from the best structure of a nearby charge. That stage, with its finds carried to nearby charges, lowered the first supercell's own state by 0.06 eV at +1 and 0.67 eV at 0.", "Only the nearest neighbours are listed, so longer bonds may be left out.", "Every value leaves out spin–orbit coupling, which in r²SCAN narrows the host's gap by 0.07 eV (3%).", "The host was relaxed with its symmetry kept. On a coarser k-mesh that both codes took, VASP's gap with the supercell's PAW files differs from our DFT code's in HSE06 by −0.149 eV (−4.1%), and in DD-RSH-CAM by −0.248 eV (−4.8%). The conduction-band bottom is set by our DFT code's gap, so depths below it from VASP's cells would change by as much against VASP's own.", "DD-RSH-CAM's share of exact exchange comes from the electronic permittivity in r²SCAN, and wasn't made self-consistent. Fitted to the screening in the random-phase approximation on r²SCAN's bands, its inverse range is 1.46 Å⁻¹.", "The search can still miss a lower structure. In 91 settled defects of a random sample, twelve further random starting structures at each charge that they held lowered the least energy at some Fermi level by over 0.1 eV in 11, in r²SCAN's first supercell. The median of those falls was 0.4 eV (17% of the gap), and the largest 1.9 eV. Counting unstable charges too, 27 of 424 states fell by over 0.1 eV. This record's values include no such further random structures.", "At a charge of +1, the stage with random starts replaced the search's earlier state, for a gain of under 0.5 eV. That earlier state didn't go on to any larger supercell or hybrid, where it could be the lower. ", "To scale any error here, 0.1 eV is 2.8% of this crystal's gap in HSE06. The tests and other runs of ours that the methods' notes cite mostly used earlier builds of the programs."], "on r²SCAN": ["At a charge of −2, r²SCAN in our DFT code has a state with opposed moments and no net spin that lies 1.26 eV lower on the same structure. It has a carrier in a wide orbital, which that functional's narrow gap favours, so it may be false.", "At a charge of −2, HSE06's search found another spin lower, by up to 2.57 eV. That may not have been run or counted in r²SCAN, so its energy there may be too high, and a level wrong or missing.", "Aligned by the mean electrostatic potential, HSE06's valence-band top lies 0.56 eV below r²SCAN's, and its conduction-band bottom 0.91 eV above r²SCAN's, whose gap is 2.16 eV with the supercell's settings. Unless it is said below, a deep level stays put while those edges move, so its depth changes by that edge's shift.", "With r²SCAN, VASP also relaxed the states that are stable or nearly so in a larger supercell, of 117 atoms whose images lie 12.8 Å apart, and corrected them likewise. That changed their energies by +0.20 eV at +2, +0.14 eV at +1, +0.04 eV at 0 and +0.05 eV at −2. The results include those changes, while the structures and the relaxation that follows a capture are the first cell's. Any other charge takes the change of the nearest one that was repeated. Counting from the valence-band top, the first cell alone gave (+2/0) at 2.05 eV; (0/−2) unsettled at 3.42 eV. A still larger cell might move the formation energy by up to as much again, either way.", "The level (+2/0) takes more than one electron at once, but there the charge +1 lies 0.08 eV higher, so near that a negative U isn't shown. The level (0/−2) is where those two charges cross, but the charge −1 may be stable between them, since its hole might trap itself in so polar a crystal, and no distortion that would trap it was calculated. The charge of 0 may not be stable at all, since the state at a charge of −1 may lie lower.", "At a charge of +2, it has 4 O at 1.67 Å, where Ce had 8 O at 2.35 Å (of which 4 O are now 2.78 Å away). At a charge of 0, with two unpaired electrons and 86% of the atoms' spin on one Cr, it has 4 O at 1.78 to 1.84 Å, where Ce had 8 O at 2.35 Å (of which 4 O are now 2.92 to 3.12 Å away), and lies 0.7 Å off the site. At a charge of −2, it has 4 O at 1.76 to 1.82 Å, where Ce had 8 O at 2.35 Å (of which 4 O are now 2.98 to 3.24 Å away), and lies 0.8 Å off the site.", "At a charge of 0 the defect can capture a hole from the valence-band top, which frees 1.88 eV. The atoms then move, by 7.0 amu^½ Å in mass-weighted distance, and give 1.02 eV to phonons, so the emission peaks at 0.87 eV. Of that relaxation, 0.26 eV is the correction for the cell's size, mostly for the ions' polarisation beyond it. The motion and its forces are only those within the cell. Any error in HSE06's gap passes into these energies. So this capture's relaxation probably includes a step from one well to another, which one pair of parabolas doesn't describe, and no phonon energy, Huang–Rhys factor, barrier or width is given. This capture is at the level (+1/0), 1.88 eV above the valence-band top and 1.75 eV below the conduction-band bottom. That isn't among the levels above, since the state at a charge of +1 misses being stable by 0.08 eV where it comes nearest. In that state, with one unpaired electron and 78% of the atoms' spin on one Cr, it has 4 O at 1.74 Å, where Ce had 8 O at 2.35 Å (of which 4 O are now 2.77 Å away). This isn't the light of a transition within Cr's own d or f shells, which wasn't calculated. In our tests of an earlier version of this method in GaN, emission peaks were 0.15 to 0.9 eV too low, or 4 to 26% of its gap.", "At a charge of 0 at least one starting structure didn't settle, or moved atoms too far out for this cell, and is left out. Where Cr has a partly filled d or f shell, its levels are less sure, since r²SCAN misplaces such a shell. At a charge of −2 a state with four unpaired electrons lay lowest in PBEsol, but had some of its charge in a band. So the one that was kept, with no unpaired electrons, may be an excited state, and that charge more stable than it seems. Much of the conduction-band bottom lies on Ce, whose 4f levels r²SCAN misplaces, so the defect's levels are less sure than usual.", "These further numbers aren't settled. With a calculated band mass of 1.5 free-electron masses, a hydrogen-like model would bind the hole at a charge of −1 by roughly 0.1 eV.", "O₂ is taken as no richer than at 1000 K and 1 bar, and all else is at 0 K. With the Fermi level less than 0.74 eV above the valence-band top its energy is below zero, so it would form until it had pushed the Fermi level back.", "The level (0/−2) lies inside r²SCAN's own conduction band, and would leave the gap if it moved with that edge to HSE06's. By this method, the last electron at a charge of −2 is bound hardly more deeply, if at all, than one that traps itself in the perfect crystal, which gains 0.25 eV with its self-interaction avoided. So it may belong or pass to the host, and that charge may not be stable. HSE06 often makes so wide a gap too narrow, by a few tenths of an eV or, in the widest, by over 2 eV, so levels may lie further from one edge or both than is given, and one just inside the true gap may be missed. The edges' error also passes into the formation energies of charged states, and of those with a shallow or localised carrier.", "The chemical potentials rest on energies at 0 K in r²SCAN, by our DFT code, of the elements, the host and any competing phases, each relaxed within its symmetry and searched for lower magnetic states in small cells. Those phases were picked from lists of known and predicted crystals by earlier calculations and learned potentials' estimates, so one may have been missed. Unmeasured cells that seem to be only the host with a little of the guest weren't counted."], "on HSE06": ["Our DFT code then relaxed the perfect cell and six of the defect's structures in HSE06, on the same lattice. The perfect cell's atoms hardly moved. The valence-band top is the perfect cell's highest level, moved by HSE06's step from its k-point to the true top, and the gap of 3.6 eV is HSE06's by our DFT code.", "At each structure's end our DFT code searched for a lower electronic state, with the net spin free. The atoms were held in that search, so it can miss a state that is lower only once they have moved. At a charge of −2 the state that counts is that search's, with four unpaired electrons, and lies 2.57 eV below the state with no net spin from which the search began, which is part of its gain on relaxing.", "At a charge of −2 the defect was also relaxed from the structure and spin that it has in DD-RSH-CAM, which gave no clearly lower state that it holds tightly.", "With r²SCAN, VASP also relaxed the states that are stable or nearly so in a larger supercell, of 117 atoms whose images lie 12.8 Å apart, and corrected them likewise. That changed their energies by +0.20 eV at +2, +0.14 eV at +1, +0.04 eV at 0 and +0.05 eV at −2. HSE06 wasn't run in that cell, and its energies at those charges are given the same changes. Any other charge takes the change of the nearest one that was repeated.", "As the Fermi level rises through the gap, the defect's charge seems to go from +2 to 0, then −2. (+2/0) lies 1.79 eV above the valence-band top and 1.84 eV below the conduction-band bottom. It takes more than one electron at once (negative U), and there the charge +1 lies 0.12 eV higher. (0/−2) isn't settled: at a charge of −1, a further hole may well be held like the one before it, but this method can't show by how much. Whatever that state's energy, the charges 0 and −2 cross 2.71 eV above the valence-band top and 0.92 eV below the conduction-band bottom. The charge of 0 may not be stable at all, since the state at a charge of −1 may lie lower.", "Counting from the valence-band top, the study from r²SCAN's energies, in the same gap, has (+2/0) at 1.97 eV; (0/−2) unsettled at 3.42 eV.", "At a charge of 0, with two unpaired electrons and 93% of the atoms' spin on one Cr, it has 4 O at 1.77 to 1.83 Å, where Ce had 8 O at 2.35 Å (of which 4 O are now 3.00 to 3.21 Å away), and lies 0.8 Å off the site. At a charge of −2, with four unpaired electrons and 93% of the atoms' spin on one Cr and two Ce, it has 4 O at 1.76 to 1.83 Å, where Ce had 8 O at 2.35 Å (of which 4 O are now 3.02 to 3.20 Å away), and lies 0.8 Å off the site.", "The defect's own relaxation in HSE06 gained 0.18 eV at +2, 0.13 eV at +1, 0.08 eV at 0 and 2.67 eV at −2.", "The following capture's numbers are only for information, and aren't settled, since one of its two states isn't counted as stable. At a charge of +1 the defect can capture a hole from the valence-band top, which frees 1.91 eV. The atoms then move, by 2.0 amu^½ Å in mass-weighted distance, and give 1.03 eV to phonons, so the emission peaks at 0.88 eV. Of that relaxation, 0.34 eV is the correction for the cell's size, mostly for the ions' polarisation beyond it. The motion and its forces are only those within the cell. By the forces that set off that motion, the phonons' mean energy is 78 meV, and so the Huang–Rhys factor is 13. That makes the band 0.67 eV wide at half its height in the cold, and 0.70 eV at 300 K. The two states' parabolas cross 0.19 eV up, which is the classical barrier to capture without light. Any error in HSE06's gap passes into these energies. This capture is at the level (+2/+1), 1.91 eV above the valence-band top and 1.72 eV below the conduction-band bottom. That isn't among the levels above, since the state at a charge of +1 misses being stable by 0.12 eV where it comes nearest. In that state, with one unpaired electron and 93% of the atoms' spin on one Cr, it has 4 O at 1.72 Å, where Ce had 8 O at 2.35 Å (of which 4 O are now 2.84 Å away).", "At a charge of 0 at least one starting structure didn't settle, or moved atoms too far out for this cell, and is left out. Where Cr has a partly filled d or f shell, its levels are less sure, since its starting structures and spins come from semilocal functionals, and a hybrid too can misplace such a shell. Much of the conduction-band bottom lies on Ce, whose 4f levels r²SCAN misplaces, so the defect's levels are less sure than usual.", "HSE06 often makes so wide a gap too narrow, by a few tenths of an eV or, in the widest, by over 2 eV, so levels may lie further from one edge or both than is given, and one just inside the true gap may be missed."], "on DD-RSH-CAM": ["Our DFT code then relaxed the perfect cell and six of the defect's structures in DD-RSH-CAM, on the same lattice. The perfect cell's atoms hardly moved. The valence-band top is the perfect cell's highest level, moved by DD-RSH-CAM's step from its k-point to the true top, and the gap of 5.1 eV is DD-RSH-CAM's by our DFT code. DD-RSH-CAM's share of exact exchange falls from 100% at short range to 15% at long range, which is the inverse of the crystal's electronic permittivity, and is half way between at 0.3 Å. Where a band edge is made of f levels, DD-RSH-CAM's gap can be far too wide. In our tests of CeO₂ and ThO₂, whose f shells are empty, it is 5.0 and 7.3 eV, where HSE06 gives 3.6 and 6.1.", "At each structure's end our DFT code searched for a lower electronic state, with the net spin free. The atoms were held in that search, so it can miss a state that is lower only once they have moved. At a charge of −2 the state that counts is that search's, with four unpaired electrons, and lies 3.31 eV below the state with no net spin from which the search began, which is part of its gain on relaxing.", "At a charge of −2 the defect was also relaxed from the structure and spin that it has in HSE06, which gave no clearly lower state that it holds tightly.", "With r²SCAN, VASP also relaxed the states that are stable or nearly so in a larger supercell, of 117 atoms whose images lie 12.8 Å apart, and corrected them likewise. That changed their energies by +0.20 eV at +2, +0.14 eV at +1, +0.04 eV at 0 and +0.05 eV at −2. DD-RSH-CAM wasn't run in that cell, and its energies at those charges are given the same changes. Any other charge takes the change of the nearest one that was repeated.", "As the Fermi level rises through the gap, the defect's charge seems to go from +2 to 0, then −2. (+2/0) lies 1.55 eV above the valence-band top and 3.58 eV below the conduction-band bottom. It takes more than one electron at once (negative U), and there the charge +1 lies 0.10 eV higher. (0/−2) isn't settled: at a charge of −1, a further hole may well be held like the one before it, but this method can't show by how much. Whatever that state's energy, the charges 0 and −2 cross 2.90 eV above the valence-band top and 2.23 eV below the conduction-band bottom. The charge of 0 may not be stable at all, since the state at a charge of −1 may lie lower.", "Counting from the valence-band top, the study from r²SCAN's energies, in HSE06's gap of 3.6 eV, has (+2/0) at 1.97 eV; (0/−2) unsettled at 3.42 eV. That puts (+2/0) 1.66 eV below HSE06's conduction-band bottom.", "At a charge of 0, with two unpaired electrons and 94% of the atoms' spin on one Cr, it has 4 O at 1.75 to 1.83 Å, where Ce had 8 O at 2.35 Å (of which 4 O are now 3.05 to 3.22 Å away), and lies 0.8 Å off the site. At a charge of −2, with four unpaired electrons and 91% of the atoms' spin on one Cr, it has 4 O at 2.02 Å, where Ce had 8 O at 2.35 Å (of which 4 O are now 3.09 to 3.24 Å away), and lies 0.9 Å off the site.", "The defect's own relaxation in DD-RSH-CAM gained 0.49 eV at +2, 0.38 eV at +1, 0.27 eV at 0 and 5.89 eV at −2.", "The following capture's numbers are only for information, and aren't settled, since one of its two states isn't counted as stable. At a charge of +2 the defect can capture an electron from the conduction-band bottom, which frees 3.48 eV. The atoms then move, by 2.1 amu^½ Å in mass-weighted distance, and give 1.01 eV to phonons, so the emission peaks at 2.47 eV. Of that relaxation, 0.21 eV is the correction for the cell's size, mostly for the ions' polarisation beyond it. The motion and its forces are only those within the cell. By the forces that set off that motion, the phonons' mean energy is 95 meV, and so the Huang–Rhys factor is 11. That makes the band 0.73 eV wide at half its height in the cold, and 0.75 eV at 300 K. The two states' parabolas cross 1.5 eV up, which is the classical barrier to capture without light. Any error in DD-RSH-CAM's gap passes into these energies. This capture is at the level (+2/+1), 1.66 eV above the valence-band top and 3.48 eV below the conduction-band bottom. That isn't among the levels above, since the state at a charge of +1 misses being stable by 0.10 eV where it comes nearest. In that state, with one unpaired electron and 90% of the atoms' spin on one Cr, it has 4 O at 1.71 Å, where Ce had 8 O at 2.35 Å (of which 4 O are now 2.88 Å away).", "At a charge of 0 at least one starting structure didn't settle, or moved atoms too far out for this cell, and is left out. Where Cr has a partly filled d or f shell, its levels are less sure, since its starting structures and spins come from semilocal functionals, and a hybrid too can misplace such a shell. Much of the conduction-band bottom lies on Ce, whose 4f levels r²SCAN misplaces, so the defect's levels are less sure than usual."]}, "run_times": ["HSE06 single point, with a search for lower states, in our DFT code, 2 runs (60 atoms): 159 to 368 s each on 8 vCPUs (AMD EPYC).", "HSE06 relaxation, with a search for lower states, in our DFT code, 8 runs (60 atoms): 157 to 13,922 s each on 8 vCPUs (AMD EPYC, Intel Xeon).", "HSE06 band edges of the host in our DFT code (3 atoms): 9 s on 16 vCPUs (AMD EPYC).", "DD-RSH-CAM single point, with a search for lower states, in our DFT code, 2 runs (60 atoms): 804 to 1,653 s each on 8 vCPUs (AMD EPYC).", "DD-RSH-CAM relaxation, with a search for lower states, in our DFT code, 8 runs (60 atoms): 226 to 26,412 s each on 8 vCPUs (AMD EPYC, Intel Xeon).", "DD-RSH-CAM band edges of the host in our DFT code (3 atoms): 10 s on 16 vCPUs (AMD EPYC).", "HSE06 single point of a reference in our DFT code, 2 runs (1 to 2 atoms): 25 to 29 s each on 8 vCPUs (AMD EPYC).", "r²SCAN single point, with a search for lower states, in our DFT code, 4 runs (60 atoms): 41 to 380 s each on 8 vCPUs (AMD EPYC, Intel Xeon).", "r²SCAN single point of a reference in our DFT code, 2 runs (1 to 2 atoms): 3 to 8 s each on 8 vCPUs (AMD EPYC)."]}